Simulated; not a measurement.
{"formula": "ZrTaO4", "space_group": "I4_1md", "property": "band gap", "method": {"name": "HSE06, without phonons or spin–orbit coupling", "program": "dft", "known_error": "We have no test on such magnets, and in our tests on 44 magnetic insulators of 3d metals HSE06 missed the measured gap by 0.7 eV on average."}, "notes": ["Whether the gap is direct is judged in the zone of the magnetic cell, which is twice as large as the crystal's primitive cell and folds its bands.", "HSE06 with spin–orbit coupling isn't set up here for magnets.", "Spin–orbit coupling, which is left out, may change this gap.", "An atomic sphere holds only a third to three quarters of a 4d or 5d ion's spin.", "The remaining notes are on the crystal's structure and ground state.", "The ground state's two gaps alone don't show whether spin–orbit coupling has inverted the bands.", "r²SCAN can choose the wrong magnetic order, or give one to a crystal that really has none."], "caution": "Some of these results are doubtful; see the notes after them.", "values": {"band_gap_eV": 0.82, "gap_type": "indirect, but nearly direct", "least_direct_gap_eV": 0.83, "band_gap_with_spin_orbit_eV": null, "sizes_of_the_largest_moments_within_atomic_spheres_μB": {"Ta": 0.28}}, "structure": {"cell": {"a": 6.875, "c": 6.262}, "sites": [["Zr", "4a", 0, 0, 0], ["Ta", "4a", 0, 0, 0.4962], ["O", "8b", 0, 0.292, 0.5167], ["O", "8b", 0, 0.3025, 0.991]], "relaxed_in": "r²SCAN", "starting_structure": "a calculated one from the Alexandria database"}, "ground_state": {"method": "r²SCAN", "program": "dft", "energy_above_hull_meV_per_atom": 114, "band_gap_eV": 0.14, "band_gap_with_spin_orbit_eV": 0.05, "magnetic_order": "antiferromagnetic"}, "notes_on_the_results": {"notes": ["HSE06 can hold up moments and open a false gap in a compound of a 4d or 5d metal that is really a metal, as many ruthenates and molybdates are.", "The remaining notes are on the crystal's structure and ground state.", "In its magnetic order, a distortion strains the crystal by up to 0.3% and shifts atoms by up to 0.07 Å, which is averaged out in the structure that is given."]}, "run_times": {"this_property": ["HSE06 single point with band energies, 2 runs (24 atoms, 30 k-points, spin-polarised): 1.8 min (bands at 9 k-points) and 2.2 min (bands at 12 k-points) on 16 vCPUs (AMD EPYC).", "PBEsol+U single point, 2 runs (24 atoms, 16 k-points, spin-polarised): 11 to 14 s each on 4 vCPUs (AMD EPYC).", "PBEsol+U search for the lowest filling of the orbitals (24 atoms, 16 k-points, spin-polarised, light settings): 75 s on 4 vCPUs (AMD EPYC).", "HSE06 single point with band energies (24 atoms, 30 k-points, bands at 12 k-points, spin-polarised): 12 min on 16 vCPUs (AMD EPYC).", "Together these used 4.3 vCPU-hours."]}}